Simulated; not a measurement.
{"formula": "Fe2TiO4", "space_group": "Imma", "property": "the elastic constants, and the bulk, shear and Young's moduli", "method": {"name": "small strains, starting from the crystal as relaxed in PBE+D3", "program": "our DFT code", "run_in": "PBE+D3", "as_run": ["Our DFT code strained the relaxed crystal, in PBE+D3."], "by_quantity": ["elastic constant C₁₁, elastic constant C₁₂, elastic constant C₁₃, elastic constant C₃₃, elastic constant C₄₄, elastic constant C₆₆: PBE+D3; in the model cell's axes, which needn't be the real crystal's"], "in_general": "The cell is strained slightly along each independent direction, its atoms are relaxed, and the elastic constants are read from the stresses, in the ground state's own method and magnetic order. The moduli are Hill's means for a dense polycrystal at 0 K. They say how a perfect crystal gives at first, and nothing of when it yields or breaks. Our DFT code, VASP or ABINIT gives the forces and stresses, and our own scripts fit the constants to them. Outside our DFT code they also relax the atoms, and they correct VASP's stress for its cutoff.", "caveats": ["The ground state's runs didn't search the filling of the open d or f shell, so a state of lower energy, perhaps with a gap, may have been missed.", "The real crystal is a cubic inverse spinel, with Ti and Fe mixed on the octahedral sites. This is an ordered model of it, in Imma, whose a and b axes lie at 45° to the cube's."]}, "notes": ["Our DFT code strained the relaxed crystal, in PBE+D3."], "caution": "Some of these results are doubtful; see the notes after them.", "values": {"bulk_modulus_in_GPa": 168, "shear_modulus_in_GPa": 41, "Young's_modulus_in_GPa": 114}, "structure": {"cell": {"a": 5.81, "b": 5.993, "c": 8.506}, "sites": [["Fe", "4c", 0.25, 0.25, 0.25], ["Fe", "4e", 0, 0.25, 0.6358], ["Ti", "4a", 0, 0, 0], ["O", "8h", 0, 0.0077, 0.2346], ["O", "8i", 0.234, 0.25, 0.0036]], "relaxed_in": "PBE+D3", "starting_structure": "a guess, made by putting its elements into the structure of NiFe2O4 from the Materials Project"}, "notes_on_the_results": {"notes": ["Elastic constants in GPa (atoms relaxed under strains of about 2%, x along a and y in the plane of a and b): C₁₁ = 208, C₁₂ = 125, C₁₃ = 139, C₂₂ = 286, C₂₃ = 142, C₃₃ = 221, C₄₄ = 38.0, C₅₅ = 49.1, C₆₆ = 25.3.", "A polycrystal, by Hill's mean: bulk modulus 168 GPa, shear modulus 41.0 GPa, Young's modulus 114 GPa, Poisson's ratio 0.39."], "on_the_method": {"caveats": ["D3's coefficients change steeply with this crystal's size, which may have given it a false cell, energy, modulus or magnetic order."]}}, "run_times": {"this_calculation": ["Our DFT code, PBE+D3 relaxation in a fixed cell for the elastic constants, 7 runs (14 atoms, 12×12×12 k-mesh, spin-polarised): from 2.3 min (2 steps) to 12 min (5 steps) on 16 vCPUs, summing to 45 min."]}}